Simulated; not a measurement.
{"material": "amorphous Ta₀.₈B₀.₂O₂.₃ on Si₃Ge", "family": "amorphous insulators on silicon, germanium and other cubic channels", "design": {"channel": "Si3Ge", "host": "Ta", "guest": "B", "share": 0.2, "nitrogen": 0}, "what": "one periodic stack of amorphous Ta₀.₈B₀.₂O₂.₃ and Si₃Ge(001), with two interfaces", "formula": "Ta27B7Ge24O94Si64", "method": "A stack is periodic, with two abrupt interfaces on Si₃Ge(001), and has no native oxide, interlayer, hydrogen or fixed charge. The insulator has just enough extra anions to take the electrons of the faces' cut bonds. The channel is an unstrained, ordered cell of eight atoms, and not a random alloy. The insulator was melted and quenched between the faces by the learned potential PET-MAD, with every mass set to 25 u, under restraints that keep the channel whole, its back bonds free of anions, the anions apart and the film unpolarised. Then r²SCAN relaxed it for up to about eight steps at one k-point, with the channel's inner planes held, and lined up the two sides by the potentials at their atoms. The insulator's edges are medians over 6 cells of the glass alone, which PET-MAD quenched and r²SCAN relaxed. They are from PBE0 with 1/ε∞ of exact exchange, in one snapshot of PET-MAD's zero-point and 300 K vibrations. The channel's edges are HSE06's at r²SCAN's lattice, with the valence edge raised as spin–orbit coupling raises r²SCAN's. The code is our DFT code, but for the channel's lattice and spin–orbit shift and the glass's ε∞, which are VASP's.", "check_against_measurements": {"summary": "This method failed its check, against internal photoemission from one group on 12 channels and photoemission from seven groups on silicon. Between channels, a change in the insulator's conduction edge over the channel's valence edge was 0.68 eV off (root mean square), where 0.5 was allowed and predicting no change gives 0.70. A change of insulator was 0.69 eV off for electrons, against 0.64, and 0.87 for holes, against 0.92. Without silica, both were about twice as far off as predicting no change. Against internal photoemission, the conduction edges of insulators other than silica lay 0.5 eV too low on silicon, on average, and 0.5 eV too high on germanium. Barriers for holes were 0.7 eV too high on average, and Al₂O₃'s and HfO₂'s on silicon 0.9 to 2.3 eV too high. Nine of the alloy channels weren't compared, SiGe among them. The channel's gap, which the barrier for electrons subtracts, is unchecked, as are the density, the permittivity and the bonds.", "properties": {}}, "caveats": ["The potential feels no long-range field, and it sets where the ions near the interface end up, and so the interface's dipole. Melting eight pairs again in r²SCAN moved their mean barriers by up to 0.7 eV, and the standard errors leave that out.", "A stack has a gap if r²SCAN gives it over 0.3 eV at its one k-point. The others are averaged in, and the mean is unsound if they are the majority.", "By our own rule, a cell is partly crystallised if its cations' strongest Bragg peak is over half a perfect crystal's. Glassy ones have 0.15 to 0.4 of it, and some lie between.", "The hybrid's gaps of these glasses can miss those of real films by about 2 eV either way. Silica's is 9.9 eV against a measured 8.9 (Afanas'ev and Stesmans, 2000)."], "against_photoemission": "This very pair wasn't compared. In the check's Ta₂O₅ on Si, the barrier for holes is 0.53 eV above one group's measured value. This design may miss by another amount.", "this_stack": {"electron_barrier_ev": 0.127, "hole_barrier_ev": 4.802, "r2scan_gap_at_one_k_point_ev": 0.435}, "mean_of_all_stacks": {"electron_barrier_ev": 0.693, "hole_barrier_ev": 4.24, "percent_with_a_gap": 80.0}, "partly_crystallised": false, "strongest_bragg_peak_of_the_cations": 0.248, "mean_atom_of_the_channel_faces": {"bonds_to_insulator_anions": 2.188, "bonds_to_insulator_cations": 0.0, "bonds_along_the_face": 0.0, "share_with_under_four_bonds": 0.0}, "largest_force_left_ev_angstrom": 0.339, "quench_ps": 13.8, "structure_from_learned_potential": {"lattice_angstrom": [[10.99, 0.0, 0.0], [0.0, 10.99, 0.0], [0.0, 0.0, 34.798]], "sites_fractional": [["Si", 0.0126, 0.0341, 0.3939], ["Si", 0.2327, 0.2217, 0.3941], ["Si", 0.0211, 0.53, 0.3951], ["Si", 0.2201, 0.7367, 0.3928], ["Si", 0.5222, 0.0197, 0.3938], ["Si", 0.7168, 0.2307, 0.388], ["Si", 0.5126, 0.5722, 0.4103], ["Si", 0.7331, 0.7367, 0.3947], ["Ge", 0.1245, 0.375, 0.3586], ["Si", 0.3773, 0.1238, 0.3551], ["Ge", 0.1108, 0.8785, 0.356], ["Si", 0.3763, 0.6294, 0.3588], ["Ge", 0.6024, 0.3883, 0.3576], ["Si", 0.8731, 0.1327, 0.3531], ["Ge", 0.6211, 0.8718, 0.355], ["Si", 0.8774, 0.6313, 0.3562], ["Si", 0.001, 0.2545, 0.3156], ["Ge", 0.2497, 0.9975, 0.3163], ["Si", 0.9964, 0.7508, 0.3151], ["Ge", 0.2544, 0.4994, 0.3176], ["Si", 0.4994, 0.2511, 0.3156], ["Ge", 0.7516, 0.9984, 0.3153], ["Si", 0.4959, 0.7482, 0.3159], ["Ge", 0.749, 0.4973, 0.3174], ["Si", 0.1236, 0.1264, 0.2763], ["Si", 0.3764, 0.3736, 0.2763], ["Si", 0.1236, 0.6264, 0.2763], ["Si", 0.3764, 0.8736, 0.2763], ["Si", 0.6236, 0.1264, 0.2763], ["Si", 0.8764, 0.3736, 0.2763], ["Si", 0.6236, 0.6264, 0.2763], ["Si", 0.8764, 0.8736, 0.2763], ["Si", 0.9986, 0.0014, 0.2377], ["Si", 0.2514, 0.2486, 0.2377], ["Si", 0.9986, 0.5014, 0.2377], ["Si", 0.2514, 0.7486, 0.2377], ["Si", 0.4986, 0.0014, 0.2377], ["Si", 0.7514, 0.2486, 0.2377], ["Si", 0.4986, 0.5014, 0.2377], ["Si", 0.7514, 0.7486, 0.2377], ["Ge", 0.1236, 0.3736, 0.1983], ["Si", 0.3764, 0.1264, 0.1983], ["Ge", 0.1236, 0.8736, 0.1983], ["Si", 0.3764, 0.6264, 0.1983], ["Ge", 0.6236, 0.3736, 0.1983], ["Si", 0.8764, 0.1264, 0.1983], ["Ge", 0.6236, 0.8736, 0.1983], ["Si", 0.8764, 0.6264, 0.1983], ["Si", 0.9986, 0.2486, 0.1579], ["Ge", 0.2514, 0.0014, 0.1579], ["Si", 0.9986, 0.7486, 0.1579], ["Ge", 0.2514, 0.5014, 0.1579], ["Si", 0.4986, 0.2486, 0.1579], ["Ge", 0.7514, 0.0014, 0.1579], ["Si", 0.4986, 0.7486, 0.1579], ["Ge", 0.7514, 0.5014, 0.1579], ["Si", 0.1236, 0.1264, 0.1184], ["Si", 0.3764, 0.3736, 0.1184], ["Si", 0.1236, 0.6264, 0.1184], ["Si", 0.3764, 0.8736, 0.1184], ["Si", 0.6236, 0.1264, 0.1184], ["Si", 0.8764, 0.3736, 0.1184], ["Si", 0.6236, 0.6264, 0.1184], ["Si", 0.8764, 0.8736, 0.1184], ["Si", 0.0049, 0.9931, 0.0805], ["Si", 0.2543, 0.2485, 0.0779], ["Si", 0.9986, 0.5003, 0.0773], ["Si", 0.2506, 0.7508, 0.0786], ["Si", 0.4964, 0.0003, 0.079], ["Si", 0.7529, 0.2494, 0.0807], ["Si", 0.4958, 0.4975, 0.078], ["Si", 0.7542, 0.7464, 0.0804], ["Ge", 0.126, 0.3715, 0.0376], ["Si", 0.3759, 0.1201, 0.0369], ["Ge", 0.1031, 0.8512, 0.038], ["Si", 0.371, 0.6239, 0.0379], ["Ge", 0.6206, 0.3591, 0.0398], ["Si", 0.8831, 0.1263, 0.0449], ["Ge", 0.6191, 0.8626, 0.0432], ["Si", 0.8768, 0.6326, 0.0377], ["Si", 0.0199, 0.2196, 0.0018], ["Ge", 0.2183, 0.0059, 0.0014], ["Si", 0.978, 0.6992, 0.98], ["Ge", 0.213, 0.5319, 0.9927], ["Si", 0.4979, 0.2433, 0.9949], ["Ge", 0.7476, 0.0015, 0.009], ["Si", 0.5219, 0.7249, 0.0001], ["Ge", 0.724, 0.5121, 0.0019], ["Ta", 0.8893, 0.3486, 0.4635], ["O", 0.7862, 0.2777, 0.4279], ["Ta", 0.9007, 0.8799, 0.9268], ["O", 0.5839, 0.6978, 0.824], ["O", 0.6388, 0.4223, 0.6259], ["O", 0.4183, 0.7605, 0.567], ["Ta", 0.448, 0.7215, 0.6194], ["Ta", 0.2948, 0.0576, 0.7313], ["O", 0.6124, 0.358, 0.8404], ["O", 0.6445, 0.0857, 0.9772], ["O", 0.9373, 0.271, 0.9664], ["O", 0.6846, 0.9737, 0.6848], ["O", 0.3729, 0.0544, 0.7771], ["O", 0.594, 0.7384, 0.7425], ["O", 0.4613, 0.8056, 0.6787], ["Ta", 0.6334, 0.334, 0.7298], ["O", 0.5746, 0.6164, 0.6564], ["O", 0.2703, 0.8117, 0.4298], ["O", 0.6647, 0.2162, 0.5727], ["O", 0.9915, 0.2683, 0.8915], ["O", 0.5201, 0.0448, 0.8837], ["Ta", 0.376, 0.3631, 0.9328], ["O", 0.9742, 0.5436, 0.7724], ["O", 0.9512, 0.4927, 0.9176], ["O", 0.478, 0.8041, 0.9631], ["O", 0.6142, 0.6204, 0.9847], ["O", 0.8024, 0.3567, 0.8085], ["Ta", 0.2946, 0.5678, 0.7908], ["O", 0.6548, 0.6134, 0.4054], ["Ta", 0.6595, 0.8003, 0.788], ["O", 0.1173, 0.1236, 0.9835], ["B", 0.5714, 0.5241, 0.6277], ["O", 0.7365, 0.2244, 0.9077], ["O", 0.7866, 0.1951, 0.649], ["O", 0.3135, 0.8033, 0.5076], ["Ta", 0.9822, 0.6933, 0.806], ["O", 0.6281, 0.1204, 0.4053], ["O", 0.2612, 0.6837, 0.9627], ["Ta", 0.8199, 0.9414, 0.4676], ["O", 0.4993, 0.4496, 0.4375], ["O", 0.5471, 0.3055, 0.7762], ["O", 0.9977, 0.3039, 0.7279], ["O", 0.1733, 0.1778, 0.7268], ["B", 0.4187, 0.7993, 0.5306], ["O", 0.3622, 0.651, 0.7499], ["O", 0.8481, 0.93, 0.9768], ["O", 0.5704, 0.9392, 0.809], ["O", 0.1974, 0.9214, 0.7237], ["O", 0.5399, 0.1025, 0.6294], ["O", 0.7352, 0.0749, 0.4961], ["O", 0.2446, 0.4583, 0.9461], ["O", 0.1257, 0.6291, 0.4068], ["O", 0.5237, 0.2519, 0.4997], ["O", 0.542, 0.4897, 0.7218], ["Ta", 0.6451, 0.2449, 0.6328], ["O", 0.1367, 0.7079, 0.6791], ["O", 0.015, 0.9777, 0.8988], ["O", 0.752, 0.437, 0.9566], ["O", 0.0461, 0.3135, 0.8011], ["O", 0.2724, 0.2448, 0.907], ["O", 0.78, 0.4202, 0.7331], ["O", 0.7876, 0.4303, 0.8731], ["B", 0.7362, 0.381, 0.841], ["O", 0.2023, 0.8108, 0.8928], ["Ta", 0.8089, 0.0317, 0.7209], ["Ta", 0.1362, 0.9299, 0.8621], ["O", 0.1271, 0.1225, 0.4048], ["O", 0.8691, 0.7804, 0.8824], ["O", 0.4081, 0.0459, 0.6924], ["Ta", 0.4516, 0.0351, 0.8331], ["O", 0.3191, 0.4352, 0.4976], ["O", 0.8611, 0.6907, 0.947], ["O", 0.4893, 0.5601, 0.6002], ["O", 0.7571, 0.8173, 0.4342], ["O", 0.7479, 0.9746, 0.9122], ["O", 0.461, 0.2091, 0.8297], ["O", 0.0389, 0.812, 0.9554], ["O", 0.0467, 0.8504, 0.8251], ["O", 0.5716, 0.2759, 0.6836], ["O", 0.2058, 0.3776, 0.8401], ["O", 0.2201, 0.4203, 0.7742], ["O", 0.9407, 0.999, 0.4337], ["Ta", 0.5375, 0.9624, 0.6607], ["O", 0.4772, 0.9604, 0.4349], ["Ta", 0.1427, 0.251, 0.8721], ["O", 0.9473, 0.5968, 0.8483], ["O", 0.762, 0.9332, 0.7597], ["Ta", 0.4077, 0.3449, 0.4687], ["B", 0.1549, 0.3679, 0.8039], ["O", 0.4085, 0.3662, 0.987], ["Ta", 0.4123, 0.8218, 0.4623], ["O", 0.3014, 0.2647, 0.4341], ["B", 0.2479, 0.6869, 0.6612], ["Ta", 0.0581, 0.8303, 0.7084], ["Ta", 0.6378, 0.0973, 0.9221], ["Ta", 0.8459, 0.61, 0.8945], ["O", 0.8969, 0.8635, 0.5025], ["O", 0.276, 0.7495, 0.6286], ["O", 0.1666, 0.6563, 0.8074], ["O", 0.0025, 0.2444, 0.4725], ["Ta", 0.5159, 0.6127, 0.87], ["O", 0.0607, 0.579, 0.9817], ["O", 0.519, 0.8322, 0.508], ["O", 0.6718, 0.6229, 0.8918], ["O", 0.4699, 0.6774, 0.4423], ["O", 0.4287, 0.7338, 0.8916], ["O", 0.4084, 0.544, 0.8288], ["O", 0.0075, 0.7625, 0.7517], ["B", 0.5412, 0.2923, 0.8153], ["Ta", 0.6761, 0.2151, 0.521], ["O", 0.5005, 0.2224, 0.9454], ["O", 0.8149, 0.7349, 0.798], ["Ta", 0.4849, 0.644, 0.708], ["O", 0.9595, 0.4797, 0.4354], ["O", 0.922, 0.9063, 0.6894], ["Ta", 0.324, 0.8027, 0.9352], ["O", 0.5562, 0.8598, 0.617], ["O", 0.3117, 0.9513, 0.8444], ["O", 0.2785, 0.9555, 0.9554], ["O", 0.9746, 0.0899, 0.7321], ["O", 0.7803, 0.3438, 0.5085], ["B", 0.0462, 0.1905, 0.729], ["O", 0.7302, 0.1778, 0.7338], ["Ta", 0.9154, 0.3904, 0.7681], ["O", 0.1433, 0.1061, 0.8466], ["O", 0.4637, 0.4692, 0.9013], ["O", 0.3376, 0.6105, 0.6749], ["Ta", 0.8591, 0.3476, 0.9248]]}, "structure_after_r2scan": {"lattice_angstrom": [[10.99, 0.0, 0.0], [0.0, 10.99, 0.0], [0.0, 0.0, 34.798]], "sites_fractional": [["Si", 0.0138, 0.0352, 0.3943], ["Si", 0.2316, 0.2229, 0.3945], ["Si", 0.0195, 0.5341, 0.3952], ["Si", 0.2169, 0.739, 0.3921], ["Si", 0.5208, 0.0292, 0.391], ["Si", 0.7177, 0.2342, 0.3876], ["Si", 0.5141, 0.5736, 0.4069], ["Si", 0.7335, 0.7361, 0.3953], ["Ge", 0.1214, 0.376, 0.3596], ["Si", 0.3752, 0.1317, 0.3537], ["Ge", 0.1085, 0.8809, 0.3556], ["Si", 0.3743, 0.6353, 0.3583], ["Ge", 0.5994, 0.3913, 0.3589], ["Si", 0.8739, 0.1347, 0.354], ["Ge", 0.6208, 0.8728, 0.3558], ["Si", 0.8772, 0.6335, 0.3559], ["Si", 0.0013, 0.2545, 0.3155], ["Ge", 0.2502, 0.9991, 0.3159], ["Si", 0.9966, 0.7509, 0.3145], ["Ge", 0.2541, 0.5002, 0.3179], ["Si", 0.5018, 0.2544, 0.315], ["Ge", 0.7529, 0.9994, 0.3156], ["Si", 0.4967, 0.7498, 0.3156], ["Ge", 0.7483, 0.4977, 0.3175], ["Si", 0.1236, 0.1264, 0.2763], ["Si", 0.3764, 0.3736, 0.2763], ["Si", 0.1236, 0.6264, 0.2763], ["Si", 0.3764, 0.8736, 0.2763], ["Si", 0.6236, 0.1264, 0.2763], ["Si", 0.8764, 0.3736, 0.2763], ["Si", 0.6236, 0.6264, 0.2763], ["Si", 0.8764, 0.8736, 0.2763], ["Si", 0.9986, 0.0014, 0.2377], ["Si", 0.2514, 0.2486, 0.2377], ["Si", 0.9986, 0.5014, 0.2377], ["Si", 0.2514, 0.7486, 0.2377], ["Si", 0.4986, 0.0014, 0.2377], ["Si", 0.7514, 0.2486, 0.2377], ["Si", 0.4986, 0.5014, 0.2377], ["Si", 0.7514, 0.7486, 0.2377], ["Ge", 0.1236, 0.3736, 0.1983], ["Si", 0.3764, 0.1264, 0.1983], ["Ge", 0.1236, 0.8736, 0.1983], ["Si", 0.3764, 0.6264, 0.1983], ["Ge", 0.6236, 0.3736, 0.1983], ["Si", 0.8764, 0.1264, 0.1983], ["Ge", 0.6236, 0.8736, 0.1983], ["Si", 0.8764, 0.6264, 0.1983], ["Si", 0.9986, 0.2486, 0.1579], ["Ge", 0.2514, 0.0014, 0.1579], ["Si", 0.9986, 0.7486, 0.1579], ["Ge", 0.2514, 0.5014, 0.1579], ["Si", 0.4986, 0.2486, 0.1579], ["Ge", 0.7514, 0.0014, 0.1579], ["Si", 0.4986, 0.7486, 0.1579], ["Ge", 0.7514, 0.5014, 0.1579], ["Si", 0.1236, 0.1264, 0.1184], ["Si", 0.3764, 0.3736, 0.1184], ["Si", 0.1236, 0.6264, 0.1184], ["Si", 0.3764, 0.8736, 0.1184], ["Si", 0.6236, 0.1264, 0.1184], ["Si", 0.8764, 0.3736, 0.1184], ["Si", 0.6236, 0.6264, 0.1184], ["Si", 0.8764, 0.8736, 0.1184], ["Si", 0.0049, 0.9931, 0.0807], ["Si", 0.2534, 0.2495, 0.0787], ["Si", 0.9969, 0.5019, 0.0781], ["Si", 0.2507, 0.7507, 0.0789], ["Si", 0.4968, 0.0005, 0.0801], ["Si", 0.7515, 0.2508, 0.0809], ["Si", 0.4964, 0.4982, 0.0781], ["Si", 0.7536, 0.7467, 0.0811], ["Ge", 0.1242, 0.3726, 0.0387], ["Si", 0.3769, 0.1212, 0.0386], ["Ge", 0.1096, 0.8557, 0.0375], ["Si", 0.3739, 0.6281, 0.038], ["Ge", 0.6221, 0.3621, 0.0388], ["Si", 0.8834, 0.128, 0.0458], ["Ge", 0.6186, 0.8647, 0.0441], ["Si", 0.8766, 0.6349, 0.0382], ["Si", 0.0204, 0.2197, 0.0036], ["Ge", 0.2247, 0.0104, 0.0026], ["Si", 0.9988, 0.7202, 0.988], ["Ge", 0.2184, 0.5292, 0.9977], ["Si", 0.4891, 0.2499, 0.9975], ["Ge", 0.7497, 0.002, 0.0117], ["Si", 0.5247, 0.7293, 0.0007], ["Ge", 0.7276, 0.5183, 0.0035], ["Ta", 0.891, 0.354, 0.4621], ["O", 0.7807, 0.2854, 0.4282], ["Ta", 0.9073, 0.8846, 0.9301], ["O", 0.6086, 0.6894, 0.8276], ["O", 0.6294, 0.4244, 0.6247], ["O", 0.4428, 0.803, 0.5638], ["Ta", 0.478, 0.7382, 0.6111], ["Ta", 0.3095, 0.0564, 0.7354], ["O", 0.628, 0.3705, 0.839], ["O", 0.6524, 0.091, 0.9792], ["O", 0.9447, 0.2736, 0.9665], ["O", 0.7012, 0.9865, 0.6928], ["O", 0.3822, 0.0514, 0.7815], ["O", 0.6083, 0.7416, 0.7457], ["O", 0.477, 0.8156, 0.6853], ["Ta", 0.6474, 0.345, 0.7292], ["O", 0.5535, 0.6148, 0.6543], ["O", 0.2601, 0.8147, 0.4303], ["O", 0.6577, 0.2166, 0.5713], ["O", 0.9954, 0.2802, 0.8892], ["O", 0.5329, 0.0499, 0.8873], ["Ta", 0.3709, 0.3676, 0.9339], ["O", 0.9856, 0.5345, 0.7795], ["O", 0.9643, 0.5017, 0.9191], ["O", 0.4891, 0.8124, 0.9635], ["O", 0.6156, 0.623, 0.9859], ["O", 0.8235, 0.3438, 0.8122], ["Ta", 0.3086, 0.5603, 0.7958], ["O", 0.6592, 0.6112, 0.4068], ["Ta", 0.6731, 0.7961, 0.792], ["O", 0.119, 0.1255, 0.9857], ["B", 0.5772, 0.5333, 0.6237], ["O", 0.7379, 0.2444, 0.9103], ["O", 0.7974, 0.2138, 0.642], ["O", 0.3252, 0.8195, 0.5061], ["Ta", 0.0004, 0.6964, 0.8083], ["O", 0.6284, 0.1245, 0.4049], ["O", 0.2709, 0.7025, 0.9646], ["Ta", 0.8245, 0.9372, 0.4681], ["O", 0.4845, 0.4673, 0.4393], ["O", 0.5595, 0.3141, 0.7752], ["O", 0.0156, 0.3067, 0.7301], ["O", 0.1895, 0.1779, 0.7312], ["B", 0.4347, 0.8266, 0.5249], ["O", 0.3889, 0.6474, 0.7579], ["O", 0.8476, 0.9261, 0.9795], ["O", 0.5785, 0.9301, 0.8142], ["O", 0.2121, 0.9193, 0.7275], ["O", 0.5523, 0.1004, 0.6337], ["O", 0.7398, 0.0726, 0.4966], ["O", 0.2491, 0.4713, 0.9483], ["O", 0.1267, 0.6297, 0.4074], ["O", 0.5328, 0.2538, 0.4952], ["O", 0.5609, 0.4991, 0.7207], ["Ta", 0.6501, 0.2481, 0.6289], ["O", 0.1455, 0.7356, 0.6709], ["O", 0.0234, 0.9812, 0.8998], ["O", 0.7652, 0.4513, 0.9572], ["O", 0.0693, 0.3049, 0.8029], ["O", 0.2662, 0.2664, 0.9021], ["O", 0.7961, 0.4311, 0.7356], ["O", 0.8008, 0.4431, 0.8731], ["B", 0.7524, 0.3865, 0.8424], ["O", 0.2095, 0.8153, 0.8929], ["Ta", 0.8271, 0.0387, 0.7296], ["Ta", 0.1425, 0.9368, 0.864], ["O", 0.1315, 0.1186, 0.4059], ["O", 0.8611, 0.7917, 0.8855], ["O", 0.4271, 0.0506, 0.6979], ["Ta", 0.4673, 0.0374, 0.8373], ["O", 0.3211, 0.4194, 0.5031], ["O", 0.8774, 0.7016, 0.95], ["O", 0.5368, 0.588, 0.59], ["O", 0.7587, 0.8144, 0.4353], ["O", 0.7671, 0.9985, 0.9148], ["O", 0.4883, 0.21, 0.8296], ["O", 0.0497, 0.8272, 0.9573], ["O", 0.056, 0.8558, 0.8253], ["O", 0.5912, 0.2784, 0.6842], ["O", 0.2219, 0.4011, 0.836], ["O", 0.2337, 0.4223, 0.7699], ["O", 0.9457, 0.9961, 0.4348], ["Ta", 0.5576, 0.9671, 0.6673], ["O", 0.4646, 0.9773, 0.4319], ["Ta", 0.1396, 0.2659, 0.8654], ["O", 0.9635, 0.6201, 0.8532], ["O", 0.7733, 0.9479, 0.7687], ["Ta", 0.4065, 0.3479, 0.4683], ["B", 0.1731, 0.3731, 0.8003], ["O", 0.3923, 0.3637, 0.9893], ["Ta", 0.4108, 0.8335, 0.4566], ["O", 0.2993, 0.2662, 0.4346], ["B", 0.2625, 0.6935, 0.6628], ["Ta", 0.0746, 0.8322, 0.7097], ["Ta", 0.6488, 0.1104, 0.9253], ["Ta", 0.854, 0.6221, 0.8996], ["O", 0.9004, 0.8605, 0.5035], ["O", 0.3135, 0.7271, 0.6285], ["O", 0.1827, 0.6566, 0.8104], ["O", 0.0065, 0.2502, 0.4683], ["Ta", 0.5278, 0.6109, 0.8745], ["O", 0.0745, 0.5945, 0.9859], ["O", 0.5303, 0.854, 0.5016], ["O", 0.6789, 0.6265, 0.8987], ["O", 0.4759, 0.6961, 0.4359], ["O", 0.4384, 0.7355, 0.8919], ["O", 0.4268, 0.5402, 0.8324], ["O", 0.0353, 0.7449, 0.7507], ["B", 0.5596, 0.2987, 0.8144], ["Ta", 0.6795, 0.2149, 0.5187], ["O", 0.4993, 0.2293, 0.9486], ["O", 0.8343, 0.7374, 0.7968], ["Ta", 0.4878, 0.6531, 0.7108], ["O", 0.9554, 0.4915, 0.4362], ["O", 0.938, 0.9221, 0.6976], ["Ta", 0.334, 0.8148, 0.9359], ["O", 0.5899, 0.8628, 0.624], ["O", 0.3232, 0.9675, 0.851], ["O", 0.2867, 0.9672, 0.9561], ["O", 0.9908, 0.0979, 0.7436], ["O", 0.7886, 0.3402, 0.5087], ["B", 0.0645, 0.1942, 0.7351], ["O", 0.7542, 0.1926, 0.7371], ["Ta", 0.9242, 0.3861, 0.7701], ["O", 0.1478, 0.1117, 0.8465], ["O", 0.4712, 0.474, 0.906], ["O", 0.3269, 0.626, 0.6883], ["Ta", 0.87, 0.3576, 0.9262]]}, "definitions": "The barrier for holes is the channel's valence edge less the insulator's, and that for electrons is the insulator's conduction edge less the channel's. By our own rule, the glass's valence edge passes over one filled level for every 20 anions, which in oxides usually puts it 0.2 to 0.7 eV under the highest, and with nitrogen can put it further. Its conduction edge passes over up to as many empty levels that are spread over fewer than ten atoms.", "run_times": ["r²SCAN and HSE06 on the channel's crystal in our DFT code (8 atoms): 120 s on 16 vCPUs (Intel Xeon).", "melt, quench and vibrations of the glass with PET-MAD, 6 runs (99 atoms): 1,955 to 2,280 s each on 4 vCPUs (AMD EPYC).", "r²SCAN relaxation of the glass in our DFT code, 6 runs (99 atoms): 195 to 463 s each on 16 vCPUs (AMD EPYC).", "levels of the glass in our DFT code, once with HSE06 and twice with dielectric-dependent PBE0, 6 runs (99 atoms): 195 to 840 s each on 16 vCPUs (AMD EPYC, Intel Xeon).", "melt and quench of the insulator on the channel with PET-MAD, 10 runs (216 atoms): 594 to 1,890 s each on 16 vCPUs (AMD EPYC, Intel Xeon).", "r²SCAN relaxation of the stack in our DFT code, 10 runs (216 atoms): 143 to 432 s each on 16 vCPUs (AMD EPYC, Intel Xeon)."]}